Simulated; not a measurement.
{"formula": "Mg2In5Bi", "space_group": "Pbam", "property": "orbital make-up of the electronic states", "method": {"name": "r²SCAN, with Löwdin's projections of the states", "program": "our DFT code", "known_error": "In our tests on 61 crystals, our DFT code and VASP agreed within 0.05 eV on a centre and 1 point on a share nine times in ten, but another choice of orbitals often changes a share by 10 to 60% of itself, and typically moves a centre by 0.1 eV, or by 0.3 for an early metal's d and 0.7 for a metal's p."}, "notes": ["Our DFT code projects the states on free atoms' orbitals, made orthogonal by Löwdin's method, and our own script averages over energy, so counts and shares are approximate.", "A shell's centre is the mean energy of the middle 80% of its filled states, over all its element's atoms, and its marks are the means around their 10% and 90% points. Its count includes its share of the bonds, so a formally empty shell has one too.", "Energies are from the Fermi level, and states are counted down to −17 eV. A shell may have gaps between its marks, so its centre is a mean and needn't be a level. Weight in a distant band can pull a mark far out, and the centre too.", "Densities of states are of both spins, and are converged to about 5%, except beside narrow peaks and in dips. Those at the Fermi level are averaged over about 0.1 eV, so beside a steep edge they take in its tail.", "The rest of the states lies in shells that aren't named, such as most elements' outer s, or in no orbital, as between the atoms. Most metals' empty p shells aren't projected on, so their neighbours' counts and shares take in part of that weight.", "These states are calculated without spin–orbit coupling, which would split Bi 6p and In 5p."], "values": {"filled_shells": {"In 5s": {"electrons_per_atom": 1.4, "centre_eV": -4.9, "lower_mark_eV": -8.3, "upper_mark_eV": -1.0}, "In 5p": {"electrons_per_atom": 2.1, "centre_eV": -3.47, "lower_mark_eV": null, "upper_mark_eV": -0.6}, "Bi 6s": {"electrons_per_atom": 1.8, "centre_eV": -10.9, "lower_mark_eV": -11.9, "upper_mark_eV": -4.3}, "Bi 6p": {"electrons_per_atom": 3.5, "centre_eV": -3.05, "lower_mark_eV": -6.3, "upper_mark_eV": -0.8}}, "states_at_the_fermi_level_per_eV_per_atom": 0.43, "mean_states_per_eV_per_atom_in_ranges_from_the_fermi_level": {"−1.5 to 0 eV": 0.4, "−0.3 to 0 eV": 0.41, "0 to 0.3 eV": 0.45, "0 to 1.5 eV": 0.45}, "shares_at_the_fermi_level_percent": {"In 5p": 50, "In 5s": 20, "Bi 6p": 14, "Bi 6s": 1, "the rest": 15}, "states_at_the_fermi_level_per_eV_per_atom_of_its_element": {"In 5s": 0.14, "In 5p": 0.35, "Bi 6s": 0.041, "Bi 6p": 0.48}}, "structure": {"cell": {"a": 6.785, "b": 13.246, "c": 4.525}, "sites": [["Mg", "4g", 0.2288, 0.3773, 0], ["In", "2b", 0, 0, 0.5], ["In", "4g", 0.2125, 0.1336, 0], ["In", "4h", 0.0415, 0.7515, 0.5], ["Bi", "2d", 0, 0.5, 0.5]], "relaxed_in": "r²SCAN", "starting_structure": "a calculated one from the Alexandria database"}, "ground_state": {"method": "r²SCAN", "program": "our DFT code", "energy_above_hull_meV_per_atom": 86, "magnetic_order": "none"}, "notes_on_the_results": {"notes": ["Part of In 5p lies far down, among the s bands, which pull its lower mark down to −8.1 eV, so that isn't given as a value.", "Within 1.5 eV of the Fermi level the density of states, per eV and atom and averaged over about 0.1 eV, is highest (0.49) at +1.45 eV. Within 1.5 eV of the Fermi level it is lowest (0.36) at −1.05 eV."]}, "run_times": {"this_property": ["Our DFT code, r²SCAN single point with density of states (16 atoms, 144 k-points, 750-point k-mesh for the density of states): 42 s on 16 vCPUs (AMD EPYC)."]}}